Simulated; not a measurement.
{"formula": "Hf4ZrRh5", "space_group": "P4/mmm", "property": "orbital make-up of the electronic states", "method": {"name": "r²SCAN, with Löwdin's projections of the states", "program": "our DFT code", "known_error": "In our tests on 61 crystals, our DFT code and VASP agreed within 0.05 eV on a centre and 1 point on a share nine times in ten, but another choice of orbitals often changes a share by 10 to 60% of itself, and typically moves a centre by 0.1 eV, or by 0.3 for an early metal's d and 0.7 for a metal's p."}, "notes": ["Our DFT code projects the states on free atoms' orbitals, made orthogonal by Löwdin's method, and our own script averages over energy, so counts and shares are approximate.", "A shell's centre is the mean energy of the middle 80% of its filled states, over all its element's atoms, and its marks are the means around their 10% and 90% points. Its count includes its share of the bonds, so a formally empty shell has one too.", "Energies are from the Fermi level, and states are counted down to −12 eV, or −17 for Hf 5d and Zr 4d. A shell may have gaps between its marks, so its centre is a mean and needn't be a level. Weight in a distant band can pull a mark far out, and the centre too.", "Densities of states are of both spins, and are converged to about 5%, except beside narrow peaks and in dips. Those at the Fermi level are averaged over about 0.1 eV, so beside a steep edge they take in its tail.", "The rest of the states lies in shells that aren't named, such as most elements' outer s, or in no orbital, as between the atoms. Most metals' empty p shells aren't projected on, so their neighbours' counts and shares take in part of that weight.", "These states are calculated without spin–orbit coupling, which would split Hf 5d."], "structure": {"cell": {"a": 3.231, "c": 16.618}, "sites": [["Hf", "2g", 0, 0, 0.2036], ["Hf", "2g", 0, 0, 0.402], ["Zr", "1a", 0, 0, 0], ["Rh", "1d", 0.5, 0.5, 0.5], ["Rh", "2h", 0.5, 0.5, 0.112], ["Rh", "2h", 0.5, 0.5, 0.3056]], "relaxed_in": "r²SCAN", "starting_structure": "a calculated one from the Alexandria database"}, "values": {"filled_shells": {"Hf 5d": {"electrons_per_atom": 2.8, "centre_eV": -3.38, "lower_mark_eV": -5.2, "upper_mark_eV": -0.7}, "Zr 4d": {"electrons_per_atom": 2.9, "centre_eV": -2.44, "lower_mark_eV": -4.5, "upper_mark_eV": -0.2}, "Rh 4d": {"electrons_per_atom": 8.3, "centre_eV": -3.38, "lower_mark_eV": -4.8, "upper_mark_eV": -1.7}}, "states_at_the_fermi_level_per_eV_per_atom": 0.78, "mean_states_per_eV_per_atom_in_ranges_from_the_fermi_level": {"−1.5 to 0 eV": 0.46, "−0.3 to 0 eV": 0.82, "0 to 0.3 eV": 0.87, "0 to 1.5 eV": 1.08}, "shares_at_the_fermi_level_percent": {"Rh 4d": 38, "Hf 5d": 32, "Zr 4d": 17, "the rest": 14}, "states_at_the_fermi_level_per_eV_per_atom_of_its_element": {"Hf 5d": 0.62, "Zr 4d": 1.35, "Rh 4d": 0.59}}, "ground_state": {"method": "r²SCAN", "program": "our DFT code", "energy_above_hull_meV_per_atom": 74, "magnetic_order": "none"}, "notes_on_the_results": {"notes": ["Within 1.5 eV of the Fermi level the density of states, per eV and atom and averaged over about 0.1 eV, is highest (1.34) at +1.40 eV. Within 1.5 eV of the Fermi level it is lowest (0.22) at −1.10 eV."]}, "run_times": {"this_property": ["Our DFT code, r²SCAN single point with density of states (10 atoms, 363 k-points, 1,600-point k-mesh for the density of states): 40 s on 16 vCPUs (Intel Xeon)."]}}